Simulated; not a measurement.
{"formula": "Sc4OsCl4", "space_group": "C2/c", "property": "Seebeck coefficient against doping and temperature", "of": {"carriers": "holes"}, "method": {"name": "Boltzmann equation at a constant relaxation time, on HSE06's bands with spin–orbit coupling, as our own script fitted them to its levels and r²SCAN's", "program": "The DFT code and BoltzTraP2 26.3.1", "known_error": "In our tests on 16 doped crystals with gaps under 1 eV in r²SCAN, it missed 66 measured coefficients by 20 μV/K in the median, and nine in ten by under 70. Our checks add no k-points between the lines that a note describes, so a value can occasionally be off by several times what they show, above all where many bands cross near an edge, as in a supercell."}, "notes": ["Each mass is that of one parabolic band with as many holes and the same conductivity or Seebeck coefficient. Those are of the holes alone, and count the undoped crystal's own among them.", "While one sign of carrier conducts, the coefficient depends on how the relaxation time changes with energy, and not on its length. The second set of values has scattering in proportion to the density of states, which in doped crystals missed measurements by more, nearly always falling short, and sometimes had the wrong sign.", "The highest power factor is sought among the dopings of 10¹⁷ to 10²¹ per cm³ that give the coefficient the carriers' own sign, and leave the Fermi level within 0.5 eV of the gap.", "Doping only moves the Fermi level in the static crystal's bands, which is crude at 10²¹ per cm³. Phonon drag and polarons are left out, and whether the crystal can be so doped or so heated isn't calculated.", "The remaining notes are on the crystal's structure and ground state.", "With spin–orbit coupling a gap in r²SCAN is usually too narrow, so it needn't be nearer the real one than the gap without."], "caution": "Some of these results are doubtful; see the notes after them.", "values": {"net_doping_per_cm3": [1e+18, 1e+19, 1e+20, 1e+21], "seebeck_coefficient_microvolt_per_K": {"300 K": [684, 485, 286, 83], "600 K": [732, 534, 335, 136], "900 K": [668, 562, 365, 166]}, "seebeck_coefficient_with_scattering_by_density_of_states_microvolt_per_K": {"300 K": [697, 499, 304, 105], "600 K": [739, 540, 341, 131], "900 K": [721, 559, 360, 154]}, "seebeck_coefficient_by_axis_microvolt_per_K": {"best conducting": {"300 K": [688, 489, 290, 85], "600 K": [734, 536, 337, 137], "900 K": [723, 564, 366, 167]}, "second": {"300 K": [604, 405, 204, null], "600 K": [null, null, null, null], "900 K": [-424, null, null, null]}, "third": {"300 K": [611, 412, 211, null], "600 K": [null, null, null, null], "900 K": [-396, null, null, null]}}, "conductivity_over_relaxation_time_1e18_per_ohm_m_s": {"300 K": [0.0084, 0.084, 0.83, 7.5], "600 K": [0.0076, 0.076, 0.75, 7.1], "900 K": [0.0083, 0.07, 0.7, 6.6]}, "conductivity_over_relaxation_time_by_axis_1e18_per_ohm_m_s": {"best conducting": {"300 K": [0.024, 0.24, 2.4, 22], "600 K": [0.022, 0.22, 2.2, 21], "900 K": [0.024, 0.21, 2.1, 20]}, "second": {"300 K": [0.00063, 0.0063, 0.057, null], "600 K": [null, null, null, null], "900 K": [0.00061, null, null, null]}, "third": {"300 K": [0.00061, 0.006, 0.055, null], "600 K": [null, null, null, null], "900 K": [0.0006, null, null, null]}}, "undoped_seebeck_coefficient_microvolt_per_K": {"600 K": 369, "900 K": 322}, "undoped_seebeck_coefficient_with_scattering_by_density_of_states_microvolt_per_K": {"600 K": 852, "900 K": 640}, "undoped_seebeck_coefficient_by_axis_microvolt_per_K": {"best conducting": {"600 K": 844, "900 K": 620}, "second": {"600 K": -1114, "900 K": -804}, "third": {"600 K": -1103, "900 K": -798}}, "undoped_conductivity_over_relaxation_time_1e18_per_ohm_m_s": {"600 K": 4e-05, "900 K": 0.0039}, "undoped_conductivity_over_relaxation_time_by_axis_1e18_per_ohm_m_s": {"best conducting": {"600 K": 9e-05, "900 K": 0.0092}, "second": {"600 K": 1.5e-05, "900 K": 0.0012}, "third": {"600 K": 1.4e-05, "900 K": 0.0012}}, "undoped_carriers_of_each_sign_per_cm3": {"600 K": 3500000000000000.0, "900 K": 3.9e+17}, "fermi_level_below_the_valence_band_top_eV": {"300 K": [-0.15, -0.09, -0.03, 0.06], "600 K": [-0.34, -0.22, -0.1, 0.05], "900 K": [-0.54, -0.37, -0.18, 0.03]}, "conductivity_mass_in_electron_masses": {"300 K": [3.3, 3.4, 3.4, 3.7], "600 K": [3.7, 3.7, 3.7, 4.0], "900 K": [4.0, 4.0, 4.0, 4.3]}, "seebeck_mass_in_electron_masses": {"300 K": [4.4, 4.4, 4.2, 2.9], "600 K": [3.2, 3.2, 3.1, 2.7], "900 K": [2.7, 2.7, 2.6, 2.4]}, "highest_power_factor_over_relaxation_time_1e10_W_per_m_K2_s": {"300 K": 8.9, "600 K": 14, "900 K": 18}, "doping_at_that_power_factor_per_cm3": {"300 K": 3e+20, "600 K": 6e+20, "900 K": 9e+20}, "seebeck_coefficient_at_that_power_factor_microvolt_per_K": {"300 K": 183, "600 K": 182, "900 K": 179}, "gap_of_these_bands_eV": 1.3}, "structure": {"cell": {"a": 11.408, "b": 11.266, "c": 6.147, "beta": 90.77}, "sites": [["Sc", "8f", 0.0774, 0.1822, 0.484], ["Sc", "8f", 0.1803, 0.0772, 0.0135], ["Os", "4e", 0, 0.9903, 0.25], ["Cl", "8f", 0.1205, 0.3025, 0.1011], ["Cl", "8f", 0.1944, 0.3867, 0.6022]], "relaxed_in": "r²SCAN", "starting_structure": "a calculated one from the Materials Project"}, "ground_state": {"method": "r²SCAN", "program": "dft", "energy_above_hull_meV_per_atom": 0, "magnetic_order": "none"}, "notes_on_the_results": {"notes": ["The bands are r²SCAN's, corrected by a fit to HSE06's own levels at 35 k-points. Near the edges the fit misses a point that is left out of it by about 5 meV, on average.", "The bands have a gap of 1.30 eV, against a gap of 0.73 eV in r²SCAN with spin–orbit coupling.", "Within 0.3 eV of their top, the valence bands have maxima at the zone-boundary point k = (1, 0, 0) (one valley) and at the zone-boundary point k = (1, 0, 0) (one valley, 0.17 eV lower). Here k is in the reciprocal axes of the conventional cell. Valleys with a barrier of under 15 meV between them count as one. Where two bands cross, the interpolation can make the crossing look like a valley.", "The sums count the calculated bands' states within 1.2 eV of the band edges, with BoltzTraP2's limit on the Fermi function's argument (fd._FD_XMAX) set to 60. For the second set, our script finds the mean squared velocity at each energy in bins of 0.005 meV, on up to eight randomly shifted k-meshes.", "BoltzTraP2 interpolated the bands from 429 k-points that symmetry leaves distinct, and misses further points near the edges by about 1 meV. The crystal's lattice planes lie up to 8.0 Å apart, so each k-point near a band edge was put on a line of 16 across the zone, at right angles to those planes. As a check, the sums were repeated with lines of half as many, with other random shifts. That changes the given tables of Seebeck coefficients and conductivities by 4% or less, with a coefficient's size taken as at least 86 μV/K and at most 500. The values along an axis are null wherever it conducts under 2% as well as the best, since the fit's errors of a few meV can exceed the bands' own dispersion along it.", "The undoped crystal's own electrons and holes change the coefficient by 10 μV/K or more up to 10¹⁸ per cm³ at 900 K, and the second set's often at heavier doping and lower temperature too. Those values hang on the gap, and on giving electrons and holes the same relaxation time.", "The undoped values hang on the gap, and the coefficient above all on the assumption that electrons and holes have the same relaxation time. At 600 K they hold only for a perfect crystal, since a real one's defects can outnumber so few carriers. At 300 K so few carriers cross the gap that they aren't given.", "The values without an axis are for grains of all orientations side by side. In so low a symmetry the axes are the conductivity's principal ones, which are found anew at each doping and temperature. It can conduct under 5% as well along the second and along the third as it does at best, so the coefficient there is of little use, and a few carriers of the other sign can set it.", "The remaining notes are on the crystal's structure and ground state.", "At its size, the gap in r²SCAN is typically 20 to 40% too narrow, by our tests, and can be under half the real one."]}, "run_times": {"this_property": ["r²SCAN+SOC single point with band energies, 5 runs (18 atoms, 48 k-points): from 17 s (bands at 5 k-points) to 48 s (bands at 46 k-points) on 16 vCPUs (AMD EPYC), summing to 2.9 min.", "Gaussian-process model of a hybrid's correction to the bands, 3 runs: 1 to 2 s each on 4 vCPUs (Intel Xeon), summing to 5 s.", "HSE06+SOC single point with band energies, 2 runs (18 atoms, 8 k-points, light settings): 1.7 min (bands at 12 k-points) and 2.0 min (bands at 18 k-points) on 32 vCPUs (AMD EPYC).", "r²SCAN+SOC single point with band energies, 5 runs (18 atoms, 48 k-points): from 2.0 min to 6.8 min (both of those: bands at 66 k-points) on 16 vCPUs (Intel Xeon), summing to 17 min.", "BoltzTraP2, band interpolation and Boltzmann transport, 2 runs (18 atoms, 19 bands): 10 s (177 irreducible k-points) and 16 s (429 irreducible k-points) on 4 vCPUs (AMD EPYC).", "BoltzTraP2, band interpolation and search for valleys (18 atoms, 19 bands, 104 irreducible k-points): 2 s on 4 vCPUs (AMD EPYC).", "Together these used 7.4 vCPU-hours."]}}